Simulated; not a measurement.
{"formula": "GaIr2O6", "space_group": "P321", "property": "magnetic moments under pressure", "method": {"name": "r²SCAN, from cells of slightly less and more volume with the shape and atoms relaxed, at 0 K", "program": "dft", "known_error": "In our tests of r²SCAN on three strongly magnetic metals, the net moment's fall with pressure was within 12% of the measured one in two of them, but three times too small in YFe₂, and in 29 crystals whose d ln m/d ln V was 1 or more, another meta-GGA found no magnetic order in half, and typically differed by a factor of two in the rest."}, "notes": ["The values leave out spin–orbit coupling.", "The remaining notes are on the crystal's structure and ground state.", "Without a U, r²SCAN can turn an insulating oxide or halide with moments into a metal.", "The magnetic orders were compared without spin–orbit coupling, which is strong on Ir, and can change which is lowest.", "r²SCAN can give a metal moments that are too large, or that the real one lacks, and can choose the wrong order."], "caution": "The crystal's structure or ground state is in some doubt; see the notes after the results.", "values": {"log_moment_slope_with_log_volume": 1.37, "hydrostatic_bulk_modulus_GPa": 248}, "structure": {"cell": {"a": 8.649, "c": 4.251}, "sites": [["Ga", "1a", 0, 0, 0], ["Ga", "2d", "1/3", "2/3", 0.4941], ["Ir", "3e", 0.3465, 0, 0], ["Ir", "3f", 0.6804, 0, 0.5], ["O", "6g", 0.103, 0.221, 0.2366], ["O", "6g", 0.1133, 0.572, 0.2524], ["O", "6g", 0.2164, 0.4465, 0.7359]], "relaxed_in": "r²SCAN", "starting_structure": "a calculated one from the Alexandria database"}, "ground_state": {"method": "r²SCAN", "program": "dft", "energy_above_hull_meV_per_atom": 72, "magnetic_order": "antiferromagnetic", "kind_of_order_is_decided_in_this_method": false}, "notes_on_the_results": {"notes": ["With 2% less and more volume (steps of 0.02 in ln V), and the shape and atoms relaxed, in the same magnetic order, the pressure changes by +5.15 and −4.76 GPa, which is a bulk modulus of 248 GPa. Each 1% of volume changes a by 0.20% and c by 0.60%.", "The integral of the spin density's size, which is 0.24 μB per atom, changes by −2.84% when squeezed and by +2.63% when stretched, so d ln m/d ln V is 1.37.", "The remaining notes are on the crystal's structure and ground state.", "The magnetic order is undecided, since the lowest states are too close to rank with confidence.", "Spin–orbit coupling takes the ground state's largest spin moment from 0.54 to 0.32 μB."]}, "run_times": {"this_property": ["r²SCAN relaxation in a fixed cell, 7 runs (54 atoms, 180 k-points, spin-polarised): from 4.3 min (2 steps) to 11 min (4 steps) on 16 vCPUs, summing to 59 min."]}}